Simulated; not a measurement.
{"formula": "CuFeSe2", "space_group": "P-42m", "property": "the paramagnet's gap, local moments and mass enhancement, from its d electrons' repulsion", "method": {"name": "DFT+DMFT, starting from the crystal as relaxed in r²SCAN", "program": "w2dynamics 1.1.5; Quantum ESPRESSO 7.5; TRIQS 4.0.2", "settings": {"double_counting": "following", "bands": "pbesol", "kelvin": 600, "anion_u": true}, "run_in": "PBEsol+DMFT at 600 K", "in_general": "Dynamical mean-field theory solves open d shells' density–density repulsion by quantum Monte Carlo, without magnetic order, spin–orbit coupling or correlations between atoms. It starts from DFT, with a fixed U lowering anions' p levels. U is from linear response (±0.5 eV), and J 70% of the atom's. Gaps are mostly within 1 eV of measurement (Fe₂O₃'s is nearly doubled), γ within about threefold. Some Mott insulators stay metallic. This calculation starts from PBEsol's bands. In our tests its gaps on r²SCAN's and PBEsol's bands differed by up to about 0.8 eV, either way. On r²SCAN's its γ was lower in 9 of 10 metals, typically by 15%, and so further below measurement in 8. On r²SCAN's bands over a third of the high-spin oxides of Mn, Fe and Co didn't settle, and so got no values. On PBEsol's, the fluoride MnF₂'s gap is 2 to 4 eV too narrow. Quantum ESPRESSO gives the bands and U. TRIQS gives the orbitals and lattice sums, and w2dynamics the Monte Carlo, which TRIQS repeats. Our own scripts run the loop, fit the self-energy, and derive gaps, masses and γ.", "caveats": ["X-rays barely tell Cu from Fe. Here Fe is on two sites in equal numbers, as Mössbauer spectra show. The structure was published in P-42c, but lies within 0.1 Å of one in P-42m with half the cell."]}, "values": {"paramagnet's_state_by_DMFT_(insulator_semimetal_bad_metal_damped_metal_or_Fermi_liquid)": null, "paramagnet's_gap_by_DMFT_in_eV": null, "magnetic_ions'_share_of_the_states_at_the_poorer_edge_of_the_gap_by_DMFT_taken_as_0_if_there_is_no_gap_or_a_wide_band_sets_it_in_%": null, "mass_enhancement_by_DMFT": null, "electronic_heat_capacity_coefficient_γ_by_DMFT_per_formula_unit_in_mJ/(mol_K²)": null, "paramagnet's_largest_lasting_local_moment_along_one_axis_by_DMFT_in_μB": null, "largest_instantaneous_local_moment_along_one_axis_by_DMFT_in_μB": null}, "structure": {"cell": {"a": 5.54, "c": 5.595}, "sites": [["Cu", "2e", 0.5, 0, 0], ["Fe", "1a", 0, 0, 0], ["Fe", "1c", 0, 0, 0.5], ["Se", "4n", 0.2474, 0.2474, 0.2536]], "relaxed_in": "r²SCAN", "starting_structure": "a guess, made by exchanging Cu and Fe in an entry of the Crystallography Open Database"}, "notes_on_the_results": {"notes": ["DFT+DMFT of the paramagnet at 600 K, by w2dynamics and TRIQS on Quantum ESPRESSO's PBEsol bands without spin. The p levels are lowered by a fixed U, from linear response in other compounds: 3 eV on Se. The d shells have U from linear response and J at 70% of the free atom's: 6.7 and 0.82 eV for Fe1; 6.6 and 0.82 eV for Fe2. Those of Cu have too few states just above or just below the Fermi level to count as open, and were left as bands.", "The paramagnet is an insulator, with a gap of 1.6 eV, where the bands have none. In their nearest 0.5 eV, the main bodies of states are 8% Fe1 d and 3% Fe2 d on the filled side and 63% Fe1 d and 24% Fe2 d on the empty one.", "Fe's d shell went from 6.87 electrons in the bands to 5.34, far further than the density would allow if it were recalculated. So the numbers here are in doubt, and none counts as a result.", "Fe1's d shell holds 5.41 electrons with its share of the bonds (6.91 in the bands), and that number fluctuates by ±0.60. Electrons in each orbital (x lies along a, and z at right angles to a and b): t₂ (dxy) 1.08; e (dz²) 1.06; t₂ (dxz and dyz) 1.10 × 2; e (dx²−y²) 1.07.", "Fe1's moment is 4.52 μB at any instant, as a root mean square along one axis, and 4.47 μB of that lasts rather than being screened. Its d states peak at about +1.4 eV from the middle of the gap.", "Fe2's d shell holds 5.26 electrons with its share of the bonds (6.84 in the bands), and that number fluctuates by ±0.53. Electrons in each orbital (x lies along a, and z at right angles to a and b): t₂ (dxy) 1.07; e (dz²) 1.04; e (dx²−y²) 1.02; t₂ (dxz and dyz) 1.07 × 2.", "Fe2's moment is 4.66 μB at any instant, as a root mean square along one axis, and 4.63 μB of that lasts rather than being screened. Its d states peak at about −3.4 and +2.1 eV from the middle of the gap. Peaks that lie over 1 eV away are rough, and may merge. A broad band may give none, though it holds many states. The gap is found from a self-energy that is continued from imaginary frequencies, so gaps that differ by under about 0.4 eV may differ only by noise."]}, "run_times": {"this_calculation": ["Quantum ESPRESSO, DFPT@PBEsol linear-response Hubbard U with its ground state (8 atoms, 2 perturbed atoms, coarse k- and q-meshes): 25 min on 16 vCPUs (AMD EPYC)."]}}